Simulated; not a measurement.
{"series": "CH3CH2CHC*, on the clean faces of conductors", "what_changes": "the face", "about": "These values are gathered from the members' own records, and the series may have further members that aren't given here. A pair of members is compared in the methods that have both. The methods disagree on it if two put it in opposite orders, each by more than any stated margin, and it's otherwise too close to tell if one is within that margin. Signs are counted likewise. A percentage is null where the mean size is within the margin. Agreement between methods doesn't show that they're right.", "quantities": [{"quantity": "the energy of 4 CH4(g) → CH3CH2CHC* + 5 H2(g), in eV", "methods_and_checks": ["Plane-wave PAW DFT. rev-vdW-DF2 made the structures and vibrations, from starts that learned potentials proposed, and r²SCAN+rVV10, optB88-vdW and RPBE are single points on those structures. optB88-vdW is close kin to rev-vdW-DF2, so their agreement shows little, and RPBE has no dispersion, so it binds large fragments too weakly. A star marks what is adsorbed. Each fragment is alone in its cell on a clean face, where a film that grows is crowded and rough. Energies are electronic, with no zero-point energy unless they say so. Against 9 binding energies of H, O and small molecules on Ru, Rh and Ir, derived from measurements, the mean absolute error was 0.33 eV (29% of the mean size) in rev-vdW-DF2, 0.49 (43%) in r²SCAN+rVV10, 0.33 (29%) in optB88-vdW and 0.29 (25%) in RPBE. In rev-vdW-DF2, all of them were too strong. RPBE's error is mostly that of NH₃ and two alkanes, which it binds too weakly or not at all. In rev-vdW-DF2, 7 differences between them of over 0.2 eV (0.61 on average) were 25% off, and 100% had the right sign. So rev-vdW-DF2 missed our pass mark (0.2 eV and 25%, with differences under 50% off and 85% right in sign). Trends between faces are barely tested. No measured case had a halogen, a precursor or a large ligand, or was on Mo or a compound."], "members": [{"member": "Al₃Sc(111)", "rev-vdW-DF2": 3.24, "r²SCAN+rVV10": 3.67, "optB88-vdW": 3.12, "RPBE": 4.33}, {"member": "Al₃Ti(110)", "rev-vdW-DF2": 3.42, "r²SCAN+rVV10": 3.91, "optB88-vdW": 3.32, "RPBE": 4.64}, {"member": "C49-TiSi₂(021)", "rev-vdW-DF2": 3.19, "r²SCAN+rVV10": 3.57, "optB88-vdW": 3.17, "RPBE": 4.34}, {"member": "C54-TiSi₂(111)", "rev-vdW-DF2": 3.31, "r²SCAN+rVV10": 3.79, "optB88-vdW": 3.26, "RPBE": 4.56}, {"member": "C54-TiSi₂(131)", "rev-vdW-DF2": 2.64, "r²SCAN+rVV10": 3.03, "optB88-vdW": 2.61, "RPBE": 4.04}, {"member": "Co(0001)", "rev-vdW-DF2": 2.96, "r²SCAN+rVV10": 3.59, "optB88-vdW": 2.97, "RPBE": 4.37}, {"member": "CoSi(100)", "rev-vdW-DF2": 3.37, "r²SCAN+rVV10": 3.73, "optB88-vdW": 3.36, "RPBE": 4.63}, {"member": "CoSi₂(110)", "rev-vdW-DF2": 3.39, "r²SCAN+rVV10": 3.85, "optB88-vdW": 3.21, "RPBE": 4.29}, {"member": "CoSi₂(111)", "rev-vdW-DF2": 3.75, "r²SCAN+rVV10": 4.13, "optB88-vdW": 3.69, "RPBE": 4.79}, {"member": "CsCl-type RuSi(110)", "rev-vdW-DF2": 3.17, "r²SCAN+rVV10": 3.57, "optB88-vdW": 3.17, "RPBE": 4.56}, {"member": "HfSi(210)", "rev-vdW-DF2": 3.09, "r²SCAN+rVV10": 3.51, "optB88-vdW": 3.03, "RPBE": 4.39}, {"member": "Ir(100)", "rev-vdW-DF2": 2.24, "r²SCAN+rVV10": 2.44, "optB88-vdW": 2.33, "RPBE": 3.59}, {"member": "Ir(111)", "rev-vdW-DF2": 2.26, "r²SCAN+rVV10": 2.44, "optB88-vdW": 2.32, "RPBE": 3.63}, {"member": "Ir(211)", "rev-vdW-DF2": 2.26, "r²SCAN+rVV10": 2.44, "optB88-vdW": 2.31, "RPBE": 3.52}, {"member": "IrAl(110)", "rev-vdW-DF2": 3.24, "r²SCAN+rVV10": 3.6, "optB88-vdW": 3.25, "RPBE": 4.38}, {"member": "Mo(110)", "note": "In DFT 1 of its 5 starts didn't stay whole, and the lowest of those became CH3CH2CC* + H*, so this minimum may be a high and short-lived one, whose energy is no guide to how strongly the face binds it.", "rev-vdW-DF2": 2.25, "r²SCAN+rVV10": 2.51, "optB88-vdW": 2.29, "RPBE": 3.61}, {"member": "Mo₃Si(110)", "rev-vdW-DF2": 3.15, "r²SCAN+rVV10": 3.65, "optB88-vdW": 3.12, "RPBE": 4.38}, {"member": "NbSi₂(10-12)", "rev-vdW-DF2": 2.81, "r²SCAN+rVV10": 3.26, "optB88-vdW": 2.8, "RPBE": 4.15}, {"member": "Ni(111)", "rev-vdW-DF2": 2.94, "r²SCAN+rVV10": 3.37, "optB88-vdW": 2.93, "RPBE": 4.29}, {"member": "NiAl(110)", "rev-vdW-DF2": 3.65, "r²SCAN+rVV10": 3.98, "optB88-vdW": 3.64, "RPBE": 4.85}, {"member": "NiSi(010)", "rev-vdW-DF2": 2.76, "r²SCAN+rVV10": 3.01, "optB88-vdW": 2.73, "RPBE": 3.99}, {"member": "NiSi(111)", "rev-vdW-DF2": 2.94, "r²SCAN+rVV10": 3.17, "optB88-vdW": 2.93, "RPBE": 4.17}, {"member": "Ni₂Al₃(10-11)", "rev-vdW-DF2": 2.73, "r²SCAN+rVV10": 3.07, "optB88-vdW": 2.64, "RPBE": 3.81}, {"member": "Pt(111)", "rev-vdW-DF2": 2.48, "r²SCAN+rVV10": 2.59, "optB88-vdW": 2.53, "RPBE": 3.88}, {"member": "Rh(100)", "rev-vdW-DF2": 2.34, "r²SCAN+rVV10": 2.54, "optB88-vdW": 2.41, "RPBE": 3.73}, {"member": "Rh(111)", "rev-vdW-DF2": 2.49, "r²SCAN+rVV10": 2.71, "optB88-vdW": 2.52, "RPBE": 3.87}, {"member": "Rh(211)", "rev-vdW-DF2": 2.44, "r²SCAN+rVV10": 2.62, "optB88-vdW": 2.5, "RPBE": 3.89}, {"member": "RhAl(110)", "rev-vdW-DF2": 3.59, "r²SCAN+rVV10": 4.01, "optB88-vdW": 3.58, "RPBE": 4.71}, {"member": "Ru(0001)", "rev-vdW-DF2": 2.25, "r²SCAN+rVV10": 2.49, "optB88-vdW": 2.29, "RPBE": 3.65}, {"member": "Ru(10-11)", "rev-vdW-DF2": 2.1, "r²SCAN+rVV10": 2.36, "optB88-vdW": 2.17, "RPBE": 3.47}, {"member": "Ru(10-15)", "rev-vdW-DF2": 2.17, "r²SCAN+rVV10": 2.39, "optB88-vdW": 2.27, "RPBE": 3.63}, {"member": "RuAl(100)", "rev-vdW-DF2": 4.08, "r²SCAN+rVV10": 4.58, "optB88-vdW": 4.03, "RPBE": 5.12}, {"member": "RuAl(110)", "rev-vdW-DF2": 2.72, "r²SCAN+rVV10": 3.01, "optB88-vdW": 2.77, "RPBE": 3.92}, {"member": "ScSi(010)", "rev-vdW-DF2": 3.42, "r²SCAN+rVV10": 3.83, "optB88-vdW": 3.33, "RPBE": 4.66}, {"member": "TiN(100)", "rev-vdW-DF2": 4.3, "r²SCAN+rVV10": 4.71, "optB88-vdW": 4.25, "RPBE": 5.5}, {"member": "TiSi(210)", "rev-vdW-DF2": 3.24, "r²SCAN+rVV10": 3.71, "optB88-vdW": 3.19, "RPBE": 4.58}, {"member": "W(110)", "rev-vdW-DF2": 2.05, "r²SCAN+rVV10": 2.19, "optB88-vdW": 2.13, "RPBE": 3.39}, {"member": "ZrSi₂(021)", "rev-vdW-DF2": 3.16, "r²SCAN+rVV10": 3.64, "optB88-vdW": 3.11, "RPBE": 4.43}, {"member": "hexagonal MoSi₂(10-11)", "rev-vdW-DF2": 3.0, "r²SCAN+rVV10": 3.4, "optB88-vdW": 2.97, "RPBE": 4.23}, {"member": "tetragonal MoSi₂(110)", "rev-vdW-DF2": 2.54, "r²SCAN+rVV10": 2.93, "optB88-vdW": 2.52, "RPBE": 3.8}, {"member": "tetragonal WSi₂(112)", "rev-vdW-DF2": 3.12, "r²SCAN+rVV10": 3.49, "optB88-vdW": 3.11, "RPBE": 4.45}, {"member": "γ-TiAl(110)", "rev-vdW-DF2": 3.09, "r²SCAN+rVV10": 3.53, "optB88-vdW": 3.04, "RPBE": 4.29}, {"member": "η₂-CuAl(001)", "rev-vdW-DF2": 3.97, "r²SCAN+rVV10": 4.38, "optB88-vdW": 3.86, "RPBE": 5.1}, {"member": "θ-CuAl₂(001)", "rev-vdW-DF2": 3.32, "r²SCAN+rVV10": 3.68, "optB88-vdW": 3.2, "RPBE": 4.31}, {"member": "θ-CuAl₂(101)", "rev-vdW-DF2": 3.76, "r²SCAN+rVV10": 4.21, "optB88-vdW": 3.65, "RPBE": 4.85}], "agreement": {"margin": 0.05, "all methods but RPBE": {"on_each_member's_sign": {"agree": 45, "disagree": 0}, "on_each_pair's_order": {"agree": 885, "disagree": 12, "too_close_to_tell": 93}}, "all methods": {"on_each_member's_sign": {"agree": 45, "disagree": 0}, "on_each_pair's_order": {"agree": 847, "disagree": 49, "too_close_to_tell": 94}}, "r²SCAN+rVV10 against rev-vdW-DF2": {"on_each_member's_sign": {"agree": 45, "disagree": 0}, "on_each_pair's_order": {"agree": 906, "disagree": 5, "too_close_to_tell": 79}, "mean_difference": 0.353, "mean_absolute_difference_as_percent_of_the_mean_size": 11.8, "mean_absolute_difference_in_changes_between_members_as_percent_of_their_mean_size": 20.5}, "optB88-vdW against rev-vdW-DF2": {"on_each_member's_sign": {"agree": 45, "disagree": 0}, "on_each_pair's_order": {"agree": 912, "disagree": 0, "too_close_to_tell": 78}, "mean_difference": -0.0169, "mean_absolute_difference_as_percent_of_the_mean_size": 1.8, "mean_absolute_difference_in_changes_between_members_as_percent_of_their_mean_size": 11.3}, "RPBE against rev-vdW-DF2": {"on_each_member's_sign": {"agree": 45, "disagree": 0}, "on_each_pair's_order": {"agree": 861, "disagree": 35, "too_close_to_tell": 94}, "mean_difference": 1.25, "mean_absolute_difference_as_percent_of_the_mean_size": 42.0, "mean_absolute_difference_in_changes_between_members_as_percent_of_their_mean_size": 23.0}}}]}